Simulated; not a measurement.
{"formula": "FePt5", "space_group": "P-62m", "property": "relaxed structure and formation energy", "method": {"name": "r²SCAN", "program": "our DFT code", "known_error": "On magnetic metals in our tests, it missed measured formation enthalpies by 0.08 eV per atom and volumes by 2% on average. Its competing phases and elements may have used any of our builds. Put on one zero, their energies agreed within 0.13 meV per atom in nine of ten, but about one magnetic run in fifty ended in another state."}, "notes": ["A learned potential took the relaxation's first steps, and DFT finished it. No distortion of lower symmetry was looked for, except any that an order of spins or orbitals brings, so the crystal may be unstable against one.", "The values with spin–orbit coupling rest on a further run, with no atom moved and the spins started along c. All the others leave it out. In our tests on six compounds, our DFT code and VASP differed by 0.01 eV per atom on average in the coupling's effect on the formation energy.", "The hull is built from a list of measured and predicted phases of these elements, in the same method. Most of those were relaxed by a learned potential and then loosely by DFT, which in a few left the potential's cell as it was.", "In our tests the cohesive energies of 22 transition metals missed by 0.4 eV per atom on average, and a compound carries its elements' errors in proportion.", "The states at the Fermi level are averaged over about 0.1 eV.", "A label such as Pt1 counts that element's sites, in the structure's order.", "The formation energy is relative to ferromagnetic bcc Fe and fcc Pt.", "r²SCAN puts the magnetic metals Cr, Fe and Co too low in energy beside many of their compounds, so one that has been made can seem unstable, most of all where that element is among its competing phases. In our tests, the formation energies of CoSb, Co₂P, Zr₂Co, HfCo₂, FeGe, FeSi and Cr₃Si lay about 0.1 to 0.2 eV per atom above measured ones, but those of Pt's alloys with Cr or Fe (CrPt₃, FePt, FePt₃ and Fe₃Pt) lay about as far below.", "r²SCAN can give a metal moments that are too large, or that the real one lacks, and can choose the wrong order."], "values": {"formation_energy_eV_per_atom": -0.144, "energy_above_hull_meV_per_atom": 82, "cohesive_energy_eV_per_atom": 5.65, "band_gap_eV": 0.0, "states_at_fermi_level_per_eV_per_atom": 0.68, "unenhanced_sommerfeld_coefficient_mJ_per_K2_per_mol_of_atoms": 1.61, "density_g_per_cm3": 19.06, "volume_Å3_per_atom": 14.98, "magnetic_order": "ferromagnetic", "kind_of_order_is_decided_in_this_method": true, "net_moment_μB_per_formula_unit": 5.41, "formation_energy_with_spin_orbit_eV_per_atom": -0.131, "band_gap_with_spin_orbit_eV": 0.0, "states_at_fermi_level_with_spin_orbit_per_eV_per_atom": 0.71, "dimensions_of_bonding": 3, "is_polar": false, "nearest_neighbours_Å": {"Pt–Pt": 2.76, "Fe–Pt": 2.77}, "neighbours": {"Fe": "12 Pt at 2.77 Å [anticuboctahedron]", "Pt1": "9 Pt at 2.77 Å and 3 Fe at 2.77 Å [anticuboctahedron]", "Pt2": "10 Pt (2 at 2.76 and 8 at 2.77 Å) and 2 Fe at 2.77 Å [anticuboctahedron]"}, "lowest_mixture_of_other_formulas": [{"formula": "FePt8", "space_group": "I4/mmm", "share_of_atoms": 0.6, "formation_energy_eV_per_atom": -0.168, "structure_is_from": "Alexandria"}, {"formula": "FePt3", "space_group": "Pm-3m", "share_of_atoms": 0.4, "formation_energy_eV_per_atom": -0.297, "structure_is_from": "the Materials Project"}], "energy_above_that_mixture_meV_per_atom": 76}, "structure": {"cell": {"a": 4.789, "c": 4.523}, "sites": [["Fe", "1a", 0, 0, 0], ["Pt", "2c", "1/3", "2/3", 0], ["Pt", "3g", 0.3325, 0, 0.5]], "relaxed_in": "r²SCAN", "before_relaxation": {"source": "a calculated one from the Alexandria database", "space_group": "P-62m", "cell": {"a": 4.818, "c": 4.569}, "sites": [["Fe", "1a", 0, 0, 0], ["Pt", "2c", "1/3", "2/3", 0], ["Pt", "3g", 0.3308, 0, 0.5]]}}, "notes_on_the_results": {"notes": ["The crystal lies 82 meV per atom above another structure of this formula, one from OQMD in space group Cmmm. That structure has a formation energy of −0.225 eV per atom and 14.9 Å³ per atom, and is listed with 6 atoms in its primitive cell. On its own mesh of k-points, that structure's gap is zero in r²SCAN."]}, "run_times": {"relaxation_and_ground_state": ["The learned potential PET-OMat, first guess at the structure, which DFT may not use (6 atoms): 13 s on 4 vCPUs (AMD EPYC).", "Our DFT code, r²SCAN single point, 8 runs: from 5 s (6 atoms, 576 k-points, light settings) to 17 s (6 atoms, 11×11×11 k-mesh, spin-polarised) on 4 vCPUs (AMD EPYC), summing to 93 s.", "Our DFT code, r²SCAN single point, 4 runs (spin-polarised): from 9 s (12 atoms, 288 k-points, light settings) to 25 s (24 atoms, 144 k-points, light settings) on 16 vCPUs (AMD EPYC), summing to 70 s.", "Our DFT code, r²SCAN relaxation (6 atoms, 8×8×8 k-mesh, spin-polarised, 4 steps): 13 s on 4 vCPUs (AMD EPYC).", "Our DFT code, r²SCAN relaxation, 2 runs (spin-polarised, 5 steps): 14 s (6 atoms, 11×11×11 k-mesh) and 21 s (12 atoms, 192 k-points) on 16 vCPUs (AMD EPYC).", "Our DFT code, r²SCAN single point with band energies (6 atoms, 11×11×11 k-mesh, bands at 210 k-points, spin-polarised): 18 s on 16 vCPUs (AMD EPYC).", "Our DFT code, r²SCAN single point with density of states (6 atoms, 252 k-points, 2,016-point k-mesh for the density of states, spin-polarised): 26 s on 4 vCPUs (AMD EPYC).", "Our DFT code, r²SCAN+SOC single point with density of states (6 atoms, 252 k-points, 2,016-point k-mesh for the density of states): 25 s on 16 vCPUs (AMD EPYC).", "Together these used 49 vCPU-minutes."]}}